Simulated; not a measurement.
{"formula": "Ni3Sn4", "space_group": "R-3m", "property": "Raman spectrum", "method": {"name": "harmonic modes at Γ, from force constants by perturbation theory in r²SCAN", "program": "The DFT code, with our own scripts for the modes and their symmetries", "known_error": "In our tests on 8 metals, half of 23 measured Raman lines were met within 2.1%, but three were 13 to 15% off."}, "notes": ["The lines' areas aren't calculated.", "The k-points can move a metal's low modes far: in our tests a denser mesh raised one by half in one metal, and made a large imaginary one real in another.", "The values leave out spin–orbit coupling.", "The remaining notes are on the crystal's structure and ground state.", "r²SCAN puts grey tin, the reference for Sn, about 0.1 eV per atom too far below white tin, the metal (against the real difference in Mehl et al., arXiv:2010.07168). So a metal's formation energy can be about 0.1 eV too high for each Sn atom, as our fit to measured intermetallics also finds, with a wide scatter. That changes its energy above the hull only where elemental Sn is a competing phase."], "caution": "Some of these results are doubtful; see the notes after them.", "structure": {"cell": {"a": 4.1, "c": 26.272}, "sites": [["Ni", "3a", 0, 0, 0], ["Ni", "6c", 0, 0, 0.0951], ["Sn", "6c", 0, 0, 0.2014], ["Sn", "6c", 0, 0, 0.3789]], "relaxed_in": "r²SCAN", "starting_structure": "a calculated one from the Alexandria database"}, "values": {"lines_allowed_by_symmetry": 6, "strongest_line_cm-1": null, "strongest_line_percent_of_area": null, "strongest_line_efficiency_1e-9_per_cm_per_sr": null, "total_efficiency_1e-9_per_cm_per_sr": null, "lines": [{"frequency_cm-1": 89, "symmetry": "Eg", "kinetic_energy_and_motion": "Sn 69%, Ni 31%"}, {"frequency_cm-1": 120, "symmetry": "A1g", "kinetic_energy_and_motion": "Sn 95%"}, {"frequency_cm-1": 137, "symmetry": "Eg", "kinetic_energy_and_motion": "Sn 92%"}, {"frequency_cm-1": 152, "symmetry": "A1g", "kinetic_energy_and_motion": "Sn 99%"}, {"frequency_cm-1": 199, "symmetry": "A1g", "kinetic_energy_and_motion": "Ni 94%"}, {"frequency_cm-1": 211, "symmetry": "Eg", "kinetic_energy_and_motion": "Ni 61%, Sn 39%"}], "optical_modes_by_where_symmetry_allows_them": {"Raman": "3A1g + 3Eg", "infrared": "3A2u + 3Eu"}}, "ground_state": {"method": "r²SCAN", "program": "dft", "energy_above_hull_meV_per_atom": 12, "magnetic_order": "none"}, "notes_on_the_results": {"notes": ["In r²SCAN the crystal has no gap, so any laser would be in resonance.", "A separate calculation of its harmonic spectrum, by frozen waves, found no imaginary mode at its own wavevectors.", "The remaining notes are on the crystal's structure and ground state.", "Another structure of this formula, a measured one (COD 2106093) in space group C2/m, lies 5 meV per atom below the crystal."]}, "run_times": {"this_property": ["r²SCAN DFPT Γ-point phonons with their ground state (7 atoms, 722 k-points): 22 min on 16 vCPUs (AMD EPYC)."]}}